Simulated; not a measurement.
{"formula": "TaCoIrAl", "space_group": "F-43m", "property": "Mössbauer parameters", "of": {"nucleus": "193Ir"}, "method": {"name": "r²SCAN", "program": "dft", "known_error": "In our tests its isomer shifts missed 7 measured ones by 0.12 mm/s on average, of a range of 2.5, but none was in an alloy."}, "notes": ["The parameters are for atoms at rest. They are calculated with harder PAW data than usual. Velocities are for the γ ray of 73 keV.", "The hyperfine field rests on the calculated magnetic order, leaves out its orbital and dipolar parts, which can be as large, and isn't given as a value. It has hardly been tested at this nucleus, and may be several times off.", "The isomer shift is against Ir metal, from the density at the nucleus by a straight line that is fitted to the measured shifts of 7 sites. So few sites make the known error itself unsure, and five of them are complex ions, which we calculated in salts of our own choice.", "The values leave out spin–orbit coupling.", "The remaining notes are on the crystal's structure and ground state.", "r²SCAN can choose the wrong magnetic order, or give one to a crystal that really has none."], "caution": "The crystal's structure or ground state is in some doubt; see the notes after the results.", "values": {"sites": {"Ir": {"isomer_shift_mm_per_s": 1.25, "quadrupole_splitting_mm_per_s": 0, "contact_hyperfine_field_T": null}}}, "structure": {"cell": {"a": 6.119}, "sites": [["Ta", "4a", 0, 0, 0], ["Co", "4c", 0.25, 0.25, 0.25], ["Ir", "4d", 0.75, 0.75, 0.75], ["Al", "4b", 0.5, 0.5, 0.5]], "relaxed_in": "r²SCAN", "starting_structure": "a calculated one from the Open Quantum Materials Database"}, "ground_state": {"method": "r²SCAN", "program": "dft", "energy_above_hull_meV_per_atom": 0, "magnetic_order": "ferromagnetic"}, "notes_on_the_results": {"notes": ["At Ir the calculation gives a contact hyperfine field of +120.0 T, counted as positive along the crystal's net spin moment.", "By Löwdin's projections, Ir's d orbitals hold 7.98 electrons. These counts move charge from anions to cations, so they compare only between sites with like neighbours, and to about 0.03 electron.", "The remaining notes are on the crystal's structure and ground state.", "The gap depends on the magnetic order: on the k-points of the final runs in r²SCAN, an order with opposed spins at +17.6 meV per Co has a gap of about 0.5 eV, where the given order has none.", "Calculated moments can open a gap as narrow as this crystal's in one that is really a metal, as r²SCAN's do in TaSe₂, though a real gap may also be wider."]}, "run_times": {"this_property": ["r²SCAN single point with electric field gradients (4 atoms, 26×26×26 k-mesh, spin-polarised, 800 eV cutoff): 1.9 min on 16 vCPUs (AMD EPYC).", "r²SCAN single point with electric field gradients (4 atoms, 19×19×19 k-mesh, spin-polarised, 800 eV cutoff): 3.0 min on 4 vCPUs (AMD EPYC).", "r²SCAN single point (4 atoms, 16×16×16 k-mesh, spin-polarised): 45 s on 4 vCPUs (AMD EPYC).", "Together these used 46 vCPU-minutes."]}}